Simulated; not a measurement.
{"formula": "Hg3GeTe2F6", "space_group": "C2/m", "property": "relaxed structure and formation energy", "method": {"name": "r²SCAN+rVV10", "program": "dft", "known_error": "On layered crystals in our tests, it missed measured formation enthalpies by 0.08 eV per atom and volumes by 1.9% on average; but in 131 F-rich crystals, r²SCAN+rVV10, mostly without a U, made every volume smaller than the measured one, by 6% on average. Its competing phases and elements may have used any of our builds. Put on one zero, their energies agreed within 0.13 meV per atom in nine of ten, but about one magnetic run in fifty ended in another state."}, "notes": ["A learned potential took the relaxation's first steps, and DFT finished it. No distortion of lower symmetry was looked for, except any that an order of spins or orbitals brings, so the crystal may be unstable against one.", "The values with spin–orbit coupling rest on a further run, with no atom moved. All the others leave it out.", "The hull is built from a list of measured and predicted phases of these elements, in the same method. Most of those were relaxed by a learned potential and then loosely by DFT, which in a few left the potential's cell as it was.", "A label such as Hg1 counts that element's sites, in the structure's order.", "Our list of phases has no other structure of this formula, so none was compared.", "The gap of a halide in r²SCAN+rVV10 is typically 25 to 35% too narrow, by our tests."], "values": {"formation_energy_eV_per_atom": -1.716, "energy_above_hull_meV_per_atom": 0, "cohesive_energy_eV_per_atom": 3.1, "band_gap_eV": 2.67, "gap_is_direct": false, "least_direct_gap_eV": 2.92, "density_g_per_cm3": 7.44, "volume_Å3_per_atom": 19.41, "magnetic_order": "none", "formation_energy_with_spin_orbit_eV_per_atom": -1.712, "band_gap_with_spin_orbit_eV": 2.64, "least_direct_gap_with_spin_orbit_eV": 2.84, "dimensions_of_bonding": 3, "is_polar": false, "nearest_neighbours_Å": {"Ge–F": 1.81, "Hg–Te": 2.65}, "neighbours": {"Hg1": "2 Te at 2.65 Å (180° apart)", "Hg2": "2 Te at 2.66 Å and 2 F at 2.75 Å [HgTe₂F₂, flat, with angles of 85, 95 and 180°; 2 more F at 2.84 Å]", "Ge": "6 F at 1.81 Å [GeF₆ octahedron]", "Te": "3 Hg (1 at 2.65 and 2 at 2.66 Å)", "F1": "1 Ge at 1.81 Å and 2 Hg at 2.75 Å", "F2": "1 Ge at 1.81 Å"}, "shortest_distances_of_other_pairs_Å": {"Hg–Hg": 3.55, "Hg–Ge": 3.78}, "lowest_mixture_of_other_formulas": [{"formula": "HgGeF5", "space_group": "P-1", "share_of_atoms": 0.35, "formation_energy_eV_per_atom": -2.296, "structure_is_by_analogy": true}, {"formula": "HgTe", "space_group": "F-43m", "share_of_atoms": 0.3, "formation_energy_eV_per_atom": -0.161, "structure_is_from": "the Materials Project"}, {"formula": "Hg2GeF6", "space_group": "P-1", "share_of_atoms": 0.225, "formation_energy_eV_per_atom": -2.133, "structure_is_by_analogy": true}, {"formula": "GeTe2F12", "space_group": "Pnnm", "share_of_atoms": 0.125, "formation_energy_eV_per_atom": -2.402, "structure_is_by_analogy": true}], "energy_above_that_mixture_meV_per_atom": -84}, "structure": {"cell": {"a": 13.348, "b": 7.095, "c": 4.995, "beta": 99.93}, "sites": [["Hg", "2a", 0, 0, 0], ["Hg", "4f", 0.25, 0.25, 0.5], ["Ge", "2d", 0, 0.5, 0.5], ["Te", "4i", 0.2015, 0, 0.1006], ["F", "4i", 0.401, 0, 0.7053], ["F", "8j", 0.0682, 0.3166, 0.7097]], "relaxed_in": "r²SCAN+rVV10", "before_relaxation": {"source": "a calculated one from the Alexandria database", "space_group": "C2/m", "cell": {"a": 13.873, "b": 7.125, "c": 5.442, "beta": 104.37}, "sites": [["Hg", "2a", 0, 0, 0], ["Hg", "4f", 0.25, 0.25, 0.5], ["Ge", "2d", 0, 0.5, 0.5], ["Te", "4i", 0.2004, 0, 0.1152], ["F", "4i", 0.407, 0, 0.69], ["F", "8j", 0.0721, 0.3148, 0.7023]]}}, "notes_on_the_results": {"notes": ["Through its 2 Te, Hg1 shares corners with 4 Hg (Hg–Te–Hg 104°). Through its 2 Te and 2 F, Hg2 shares edges with 2 Hg, and corners with 2 Hg (Hg–Te–Hg 104°) and 2 Ge. Through its 6 F, Ge shares corners with 4 Hg.", "The formation energy is relative to solid Hg, diamond Ge, trigonal Te and F₂ molecules.", "No moments survive from a start with parallel spins.", "The band gap is indirect, from the zone-boundary point k = (1, 0, 0) to a point near k = (0.06, 0, 0.1). The least direct gap lies at a point near k = (0, 0, 0.06). Here k is in the reciprocal axes of the conventional cell."]}, "run_times": {"relaxation_and_ground_state": ["The learned potential PET-MAD, first guess at the structure, which DFT may not use (12 atoms): 15 s on 4 vCPUs (Intel Xeon).", "r²SCAN+rVV10 single point, 2 runs (12 atoms): 13 s (30 k-points) and 20 s (48 k-points, spin-polarised) on 4 vCPUs (Intel Xeon).", "r²SCAN+rVV10 relaxation, 2 runs (12 atoms): 16 s (48 k-points, 7 steps) and 19 s (192 k-points, 2 steps) on 16 vCPUs (Intel Xeon).", "r²SCAN+rVV10 single point with band energies, 2 runs (12 atoms, 48 k-points): 11 s (bands at 52 k-points) and 13 s (bands at 104 k-points) on 16 vCPUs (Intel Xeon).", "r²SCAN+rVV10 single point with band energies (12 atoms, 48 k-points, bands at 35 k-points): 19 s on 4 vCPUs (Intel Xeon).", "r²SCAN+rVV10+SOC single point with band energies (12 atoms, 30 k-points, bands at 14 k-points): 17 s on 16 vCPUs (Intel Xeon).", "Together these used 25 vCPU-minutes."]}}